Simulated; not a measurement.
{"formula": "La3Ni2In3", "space_group": "C2/m", "property": "surface energy and work function", "of": {"face": "(0 0 1)", "termination": "half a plane of In, with La at 0.45 Å beneath it as cut"}, "method": {"name": "r²SCAN on a slab", "program": "dft", "known_error": "In our r²SCAN tests, work functions were 0.2 eV too low on average and up to 0.7 (37 faces of 16 crystals), and five elements' mean surface energies within 21% of measurement; compounds' are untested."}, "notes": ["The slab has no spin, so any moment that Ni would take up at the face is left out.", "The surface stress is rough: in our test on one face of a metal, it went from 0.8 to 1.9 N/m with the mesh and the thickness.", "The cut leaves half of one plane on each side, and a face that ends in a whole plane can have very different values.", "The cut breaks 20.4 La–In (3.45 to 3.60 Å), 10.2 La–La (3.75 to 3.96 Å), 5.1 In–In (3.47 to 3.59 Å) and 5.1 La–Ni (2.86 Å) bonds per nm², for the two new faces together.", "The slab is bare and stoichiometric. A learned potential (PET-OMat) chose its cut and starting positions, from which r²SCAN relaxed it. A reconstruction may have been missed, and no other thickness was tried."], "structure": {"cell": {"a": 17.161, "b": 4.58, "c": 5.173, "beta": 100.49}, "sites": [["La", "2a", 0, 0, 0], ["La", "4i", 0.1645, 0, 0.5878], ["Ni", "4i", 0.2195, 0, 0.0979], ["In", "2d", 0, 0.5, 0.5], ["In", "4i", 0.3579, 0, 0.9293]], "relaxed_in": "r²SCAN", "starting_structure": "a calculated one from the Open Quantum Materials Database", "slab": {"atoms": 48, "thickness_A": 15.3, "surface_cell": {"a": 8.88, "b": 9.16, "gamma": 104.9}}}, "values": {"surface_energy_J_per_m2": 0.89, "work_function_eV": 2.99, "tensile_surface_stress_averaged_over_directions_N_per_m": 0.5, "outer_atoms_move_out_from_slab_middle_A": {"In": -0.28}}, "ground_state": {"method": "r²SCAN", "program": "dft", "energy_above_hull_meV_per_atom": 23, "magnetic_order": "none"}, "notes_on_the_results": {"notes": ["Another cut of this face gives 0.93 J/m², as the mean of its two sides."]}, "run_times": {"this_property": ["The learned potential PET-OMat, first guess at the structure, which DFT may not use (8 atoms): 8 s on 4 vCPUs (AMD EPYC).", "The learned potential PET-OMat, screening and relaxations of candidate slabs, 3 runs (at most 112 atoms): from 30 s (1 face) to 3.1 min (15 faces) on 16 vCPUs, summing to 4.5 min.", "r²SCAN relaxation in a fixed cell, 5 runs (cell with vacuum): from 37 s (16 atoms, 56 k-points, 6 steps) to 4.9 min (48 atoms, 20 k-points, 7 steps) on 16 vCPUs, summing to 15 min.", "r²SCAN single point, 10 runs: from 48 s (8 atoms, 1,008 k-points) to 3.4 min (48 atoms, 36 k-points, cell with vacuum) on 16 vCPUs, summing to 15 min.", "Together these used 9.1 vCPU-hours.", "These runs were for 5 cuts of its faces together."]}}